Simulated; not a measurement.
{"formula": "Rb8As2Se", "space_group": "Immm", "property": "spin–orbit splittings at the band edges", "method": {"name": "r²SCAN with spin–orbit coupling", "program": "dft", "known_error": "In our tests on 11 semiconductors with no atom heavier than tellurium, r²SCAN's split-off energies were typically 5% under the measured ones (in Carrier and Wei, arXiv:cond-mat/0403409), while its gaps are usually too narrow, and its spin splittings have had only one test against measurement (Sakano et al., arXiv:1205.3005)."}, "notes": ["The bands, and so the gap, were made self-consistent with spin–orbit coupling, with no atom moved.", "The crystal has an inversion, which with time reversal keeps every level twofold, so no band's spins are split.", "Coordinates of k are in the reciprocal axes of the conventional cell."], "caution": "The crystal's structure or ground state is in some doubt; see the notes after the results.", "values": {"r²SCAN_gap_without_the_coupling_eV": 0.64, "r²SCAN_gap_with_the_coupling_eV": 0.62, "valence_top_at": "near k = (0.37, 0, 0.96)", "conduction_bottom_at": "Γ", "valence_spin_splitting_meV": 0, "valence_spin_splitting_coefficient_α_eV_Å": 0, "conduction_spin_splitting_meV": 0, "conduction_spin_splitting_coefficient_α_eV_Å": 0}, "structure": {"cell": {"a": 5.794, "b": 8.285, "c": 17.538}, "sites": [["Rb", "4g", 0, 0.2744, 0], ["Rb", "4i", 0, 0, 0.1836], ["Rb", "8l", 0, 0.2358, 0.3497], ["As", "4j", 0.5, 0, 0.3201], ["Se", "2b", 0, 0.5, 0.5]], "relaxed_in": "r²SCAN+rVV10", "starting_structure": "a calculated one from the Alexandria database"}, "ground_state": {"method": "r²SCAN+rVV10", "program": "dft", "energy_above_hull_meV_per_atom": 10, "magnetic_order": "none"}, "notes_on_the_results": {"notes": ["Without the coupling, neither edge is a threefold level that lies clear of the other bands, so no split-off energy is given.", "The remaining notes are on the crystal's structure and ground state.", "At its size, the gap in r²SCAN+rVV10 is typically 20 to 40% too narrow, by our tests, and can be under half the real one."]}, "run_times": {"this_property": ["r²SCAN single point, 2 runs (11 atoms): 12 s (24 k-points) and 31 s (120 k-points) on 4 vCPUs (Intel Xeon).", "r²SCAN single point with band energies (11 atoms, 72 k-points, bands at 79 k-points): 11 s on 16 vCPUs (AMD EPYC).", "r²SCAN single point with band energies (11 atoms, 72 k-points, bands at 11 k-points): 18 s on 4 vCPUs (Intel Xeon).", "r²SCAN+SOC single point with band energies (11 atoms, 48 k-points, with a search for the band edges over many further k-points): 19 s on 16 vCPUs (AMD EPYC).", "Together these used 12 vCPU-minutes."]}}